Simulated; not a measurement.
{"formula": "ErNiO3", "space_group": "P2_1/c", "property": "magnetic ground state among collinear orders", "method": {"name": "r²SCAN+U (U = 2.4 eV on Ni)", "program": "our DFT code", "known_error": "On oxides and halides with a U in our tests, it told rightly whether a magnet has a net moment or is an antiferromagnet in 158 of 184, missed measured ordered moments by 0.3 μB on average, and gave an order to 10 of 11 that really have none. Its competing phases and elements may have used any of our builds. Put on one zero, their energies agreed within 0.13 meV per atom in nine of ten, but about one magnetic run in fifty ended in another state."}, "notes": ["The moments are spins alone, and a site's is that within a sphere whose radius is about 0.4 of its atom's shortest bond.", "A label such as Ni1 counts that element's sites, in the structure's order.", "The measured crystal that matches it was made under high pressure, and may be only metastable at normal pressure.", "Er is calculated as trivalent, with its 4f electrons held in the core, so their moment and levels are left out. Its PAW file is pslibrary's, regenerated with an added f projector that was set by agreement with VASP.", "In our tests on oxides of divalent Mn or Ni, the gap in r²SCAN with a U was mostly too narrow, by up to 1.8 eV."], "caution": "Some of these results are doubtful; see the notes after them.", "structure": {"cell": {"a": 5.126, "b": 5.496, "c": 8.959, "beta": 124.74}, "sites": [["Er", "4e", 0.2281, 0.0768, 0.7495], ["Ni", "2a", 0, 0, 0], ["Ni", "2d", 0.5, 0, 0.5], ["O", "4e", 0.1466, 0.1884, 0.4481], ["O", "4e", 0.2611, 0.7039, 0.4449], ["O", "4e", 0.3635, 0.0334, 0.2563]], "relaxed_in": "r²SCAN+U (U = 2.4 eV on Ni)", "starting_structure": "a measured one from the Crystallography Open Database"}, "values": {"magnetic_order_without_4f_moments": "ferromagnetic", "kind_of_order_is_decided_in_this_method": true, "net_moment_without_4f_moments_μB_per_formula_unit": 1.0, "magnetisation_without_4f_moments_T": 0.22, "site_moments_without_4f_moments_μB": {"Ni1": 1.48, "Ni2": 0.64, "O1": -0.03, "O2": -0.04, "O3": -0.03}, "list_of_orders": [{"order": "parallel spins", "energy_meV_per_magnetic_atom": 0}, {"order": "spins opposed in half of the Ni1–Ni2 pairs at 3.68 Å, none at 3.76 Å and none of the Ni1–Ni1 pairs at 5.13 Å", "energy_meV_per_magnetic_atom": 18.4}, {"order": "spins opposed in none of the Ni1–Ni2 pairs at 3.68 Å, half at 3.76 Å and all of the Ni1–Ni1 pairs at 5.13 Å", "energy_meV_per_magnetic_atom": 31}]}, "ground_state": {"method": "r²SCAN+U", "program": "our DFT code", "energy_above_hull_meV_per_atom": 0}, "notes_on_the_results": {"notes": ["By their coarse meshes of k-points, the list's energies can be several meV off.", "The pairs that O bridges at over 140° are Ni–O–Ni at 3.68 Å (145°) and 3.76 Å (145 to 146°).", "This is the lowest state found from 19 collinear starts. The list's distances and energies, per Ni, are from rougher runs with fewer k-points, on the structure relaxed from parallel spins. With the two compared states relaxed and with the full k-points, the best other state of short period (spins opposed in all of the Ni1–Ni2 pairs at 3.68 Å, none at 3.76 Å and none of Ni1–Ni1 at 5.13 Å) lies 26 meV per Ni higher. An order that turns over less often, as with two layers up and two down, or unevenly, as with one spin in four, lies closer to parallel spins, at +18.4 meV per Ni in the rougher runs, but isn't counted as the best other state. At least one more order whose period is longer than the shortest in its direction lies closer too, and isn't counted either. The list leaves out further states, from +32 up.", "The electrons with a U may settle in several states, and this is the lowest that a search found in this cell."]}}